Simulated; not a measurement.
{"fragment": "SiHOCH(CH2N(CH3)2)(CH3)", "formula": "SiC5H13NO", "face": "NiSi(010)", "about": "Part of a network of reactions for the thermal atomic layer deposition of NiSi on itself. The slab was cut from the crystal at rev-vdW-DF2's lattice (a = 5.156, b = 3.364, c = 5.600 Å), and is 6.7 Å thick, with its lowest 40% of atoms held and Ni and Si outermost. In rev-vdW-DF2 its surface energy is 16% above that of the lowest face that was tried, (111), at chemical potentials midway between those of the film's equilibria with its two neighbouring solids. In rev-vdW-DF2's tests of this slab with Cl, CO and an adatom, a finer k-mesh than the energies' moved an energy of adsorption by up to 0.01 eV (0.9%), a wider cell (where the site was the same) by 0.05 eV (3.9%), and more held layers by 0.03 eV (2.3%), where the percentages are of those energies' mean size. Large adsorbates in the wide cell also shift the top atoms sideways, by up to 0.5 Å, which those tests don't cover. ", "method": "Plane-wave PAW DFT. rev-vdW-DF2 made the structures and vibrations, from starts that learned potentials proposed, and r²SCAN+rVV10, optB88-vdW and RPBE are single points on those structures. optB88-vdW is close kin to rev-vdW-DF2, so their agreement shows little, and RPBE has no dispersion, so it binds large fragments too weakly. A star marks what is adsorbed. Each fragment is alone in its cell on a clean face, where a film that grows is crowded and rough. Energies are electronic, with no zero-point energy unless they say so. The slab is Ni40Si40, with its lowest 32 atoms held, in a cell of 1.16 nm² by 25 Å, with a dipole correction. Its k-mesh is 2×2 shifted for structures and 3×3 shifted for energies, which are extrapolated from a Gaussian smearing of 0.2 eV. Each energy had a search for lower electronic states. rev-vdW-DF2's also tested for a magnet, and the other methods have spin only where it found one. Free molecules and solids were relaxed in rev-vdW-DF2 too, in cells and meshes of their own, and each method has one cutoff for them and the slab. Atoms count as bonded within 1.22 times the sum of their covalent radii plus 0.1 Å, and hollows of different stacking aren't told apart. Wavenumbers are with the slab held still, so by the reduced mass the stretch of a bond to one of its atoms is too low, by up to about half where that atom is much the lighter.", "search": "The learned potential PET-MAD relaxed 112 starts, which were made by docking it at random sites. It then tried 96 changes to the lowest. Another learned potential relaxed 144 more starts. DFT relaxed 5 of the proposed structures.", "known_errors": ["Against 9 binding energies of H, O and small molecules on Ru, Rh and Ir, derived from measurements, the mean absolute error was 0.33 eV (29% of the mean size) in rev-vdW-DF2, 0.49 (43%) in r²SCAN+rVV10, 0.33 (29%) in optB88-vdW and 0.29 (25%) in RPBE. In rev-vdW-DF2, all of them were too strong. RPBE's error is mostly that of NH₃ and two alkanes, which it binds too weakly or not at all. In rev-vdW-DF2, 7 differences between them of over 0.2 eV (0.61 on average) were 25% off, and 100% had the right sign. So rev-vdW-DF2 missed our pass mark (0.2 eV and 25%, with differences under 50% off and 85% right in sign). Trends between faces are barely tested. No measured case had a halogen, a precursor or a large ligand, or was on Mo or a compound.", "A random 75 early fragments were searched again, about three times as hard and from another seed. In rev-vdW-DF2 that found a state over 0.1 eV lower (3% of a mean formation energy) in 6 of them, by at most 0.8 eV. The larger ones among them had had about 50 to 65 starts on PET-MAD, where later ones have 112."], "first_starts_that_became_something_else_on_PET-MAD": {"SiOCH(CH2N(CH3)2)(CH3)* + H*": 8, "cyclo[CH(CH3)CH2N(CH3)2SiHO]*": 6, "dmap* + SiH*": 2, "SiHN(CH2CH(CH3)(O))(CH3)2*": 1, "others": 2}, "formation_energy_eV": {"reaction": "5 CH4(g) + NH3(g) + H2O(g) + SiH4(g) → SiHOCH(CH2N(CH3)2)(CH3)* + 8 H2(g)", "rev-vdW-DF2": 1.93, "r²SCAN+rVV10": 2.11, "optB88-vdW": 1.85, "RPBE": 4.92, "range": "3.07 eV, 114% of their mean size (0.26 eV without RPBE)", "signs": "agree"}, "in_rev-vdW-DF2": {"bonded": "N to 1 Si; Si to 2 Si", "bonds_to_the_slab_Å": {"N10–Si(s)": [2.14], "Si20–Si(s)": [2.35, 2.38]}, "own_bonds_Å": {"C1–C5": 1.52, "C5–C7": 1.52, "C7–N10": 1.51, "N10–C11": 1.49, "N10–C15": 1.49, "C5–O19": 1.42, "O19–Si20": 1.69, "Si20–H21": 1.5}, "bader_charge_e": -0.04, "bader_charges_e": {"C1": 0.02, "C5": 0.51, "C7": 0.27, "N10": -1.07, "C11": 0.27, "C15": 0.26, "O19": -1.33, "Si20": 1.43}, "work_function_eV": {"clean": 5.01, "with_it": 3.9}, "largest_move_of_a_slab_atom_Å": 0.17, "wavenumbers_cm-1": "68 82 103 116 145 171 208 211 225 241 264 280 297 306 325 336 420 456 499 524 568 681 743 802 872 889 928 962 986 1044 1072 1087 1119 1141 1166 1198 1219 1268 1311 1350 1365 1378 1392 1405 1415 1419 1429 1435 1436 1439 2105 2623 2909 2911 2917 2942 2978 2988 2990 3009 3014 3022 3068", "poses_and_their_eV_above_it_on_the_structures_mesh": [["N to 1 Si; Si to 2 Si", 0.0], ["N to 1 Si; O to 1 Si; Si to 1 Ni and 2 Si", 0.01], ["N to 1 Si; Si to 2 Si", 0.05], ["N to 1 Si; O to 1 Ni; Si to 2 Si", 0.13], ["N to 1 Si; Si to 1 Ni and 2 Si; H to 1 Ni", 0.26]], "structure_Å": "C1 0.00 0.00 3.51; H2 0.13 1.06 3.26; H3 0.94 -0.53 3.27; H4 -0.20 -0.08 4.59; C5 -1.16 -0.56 2.71; H6 -0.89 -0.45 1.62; C7 -1.32 -2.05 3.00; H8 -0.33 -2.51 2.83; H9 -1.59 -2.19 4.06; N10 -2.30 -2.88 2.20; C11 -3.70 -2.57 2.59; H12 -3.95 -1.54 2.33; H13 -3.82 -2.71 3.68; H14 -4.38 -3.25 2.06; C15 -2.03 -4.29 2.60; H16 -2.77 -4.95 2.13; H17 -2.12 -4.38 3.70; H18 -1.03 -4.59 2.27; O19 -2.33 0.20 2.98; Si20 -3.13 1.07 1.77; H21 -4.12 1.88 2.55; Si(s) -1.90 -2.73 0.11; Si(s) -1.94 2.29 0.10; Si(s) -4.14 -0.15 0.03"}, "run_times": ["a search for a fragment's poses with the learned potential PET-MAD (101 atoms): 825 s on 16 vCPUs (AMD EPYC).", "relaxations with a learned potential, and not DFT (101 atoms): 25 s on one shared H100.", "rev-vdW-DF2 relaxation of a slab, 6 runs (80 to 101 atoms): 40 to 360 s each on 16 vCPUs (AMD EPYC, Intel Xeon).", "rev-vdW-DF2 single point on a slab, with a search for lower electronic states, 4 runs (80 to 101 atoms): 38 to 602 s each on 16 vCPUs (AMD EPYC, Intel Xeon).", "r²SCAN+rVV10 single point on a slab, with a search for lower electronic states, 2 runs (80 to 101 atoms): 357 to 477 s each on 16 vCPUs (Intel Xeon).", "optB88-vdW single point on a slab, with a search for lower electronic states, 2 runs (80 to 101 atoms): 35 to 233 s each on 16 vCPUs (AMD EPYC).", "RPBE single point on a slab, with a search for lower electronic states, 2 runs (80 to 101 atoms): 28 to 95 s each on 16 vCPUs (AMD EPYC, Intel Xeon).", "rev-vdW-DF2 force constants of an adsorbate by finite differences in the DFT code, 4 runs (101 atoms): 377 to 4,271 s each on 16 vCPUs (AMD EPYC, Intel Xeon)."]}